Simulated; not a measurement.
{"formula": "Hf2NbNi", "space_group": "P4/mmm", "property": "orbital make-up of the electronic states", "method": {"name": "r²SCAN, with Löwdin's projections of the states", "program": "our DFT code", "known_error": "In our tests on 61 crystals, our DFT code and VASP agreed within 0.05 eV on a centre and 1 point on a share nine times in ten, but another choice of orbitals often changes a share by 10 to 60% of itself, and typically moves a centre by 0.1 eV, or by 0.3 for an early metal's d and 0.7 for a metal's p."}, "notes": ["Our DFT code projects the states on free atoms' orbitals, made orthogonal by Löwdin's method, and our own script averages over energy, so counts and shares are approximate.", "A shell's centre is the mean energy of the middle 80% of its filled states, over all its element's atoms, and its marks are the means around their 10% and 90% points. Its count includes its share of the bonds, so a formally empty shell has one too.", "Energies are from the Fermi level, and states are counted down to −12 eV, or −17 for Hf 5d and Nb 4d. A shell may have gaps between its marks, so its centre is a mean and needn't be a level. Weight in a distant band can pull a mark far out, and the centre too.", "Densities of states are of both spins, and are converged to about 5%, except beside narrow peaks and in dips. Those at the Fermi level are averaged over about 0.1 eV, so beside a steep edge they take in its tail.", "The rest of the states lies in shells that aren't named, such as most elements' outer s, or in no orbital, as between the atoms. Most metals' empty p shells aren't projected on, so their neighbours' counts and shares take in part of that weight.", "These states are calculated without spin–orbit coupling, which would split Hf 5d."], "structure": {"cell": {"a": 3.16, "c": 7.182}, "sites": [["Hf", "2g", 0, 0, 0.2754], ["Nb", "1c", 0.5, 0.5, 0], ["Ni", "1d", 0.5, 0.5, 0.5]], "relaxed_in": "r²SCAN", "starting_structure": "a calculated one from the Alexandria database"}, "values": {"filled_shells": {"Hf 5d": {"electrons_per_atom": 3.1, "centre_eV": -2.24, "lower_mark_eV": -4.1, "upper_mark_eV": -0.4}, "Nb 4d": {"electrons_per_atom": 4.3, "centre_eV": -1.82, "lower_mark_eV": -3.5, "upper_mark_eV": -0.5}, "Ni 3d": {"electrons_per_atom": 8.8, "centre_eV": -2.37, "lower_mark_eV": -3.4, "upper_mark_eV": -1.2}}, "states_at_the_fermi_level_per_eV_per_atom": 0.9, "mean_states_per_eV_per_atom_in_ranges_from_the_fermi_level": {"−1.5 to 0 eV": 0.95, "−0.3 to 0 eV": 0.78, "0 to 0.3 eV": 0.84, "0 to 1.5 eV": 0.97}, "shares_at_the_fermi_level_percent": {"Hf 5d": 46, "Nb 4d": 23, "Ni 3d": 11, "the rest": 19}, "states_at_the_fermi_level_per_eV_per_atom_of_its_element": {"Hf 5d": 0.84, "Nb 4d": 0.85, "Ni 3d": 0.41}}, "ground_state": {"method": "r²SCAN", "program": "our DFT code", "energy_above_hull_meV_per_atom": 97, "magnetic_order": "none"}, "notes_on_the_results": {"notes": ["Within 1.5 eV of the Fermi level the density of states, per eV and atom and averaged over about 0.1 eV, is highest (1.56) at +0.70 eV. It stays above half of that from −0.13 to +0.97 eV. Within 1.5 eV of the Fermi level it is lowest (0.58) at +1.10 eV."]}, "run_times": {"this_property": ["Our DFT code, r²SCAN single point with density of states (4 atoms, 605 k-points, 3,969-point k-mesh for the density of states): 23 s on 4 vCPUs (AMD EPYC)."]}}